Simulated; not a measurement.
{"formula": "Cs2CaH4", "space_group": "I4/mmm", "property": "lattice thermal conductivity", "of": {"temperature_K": 300}, "method": {"name": "the phonons' Boltzmann equation with three-phonon, four-phonon and isotope scattering, and wave-like tunnelling between branches, on forces from r²SCAN", "program": "The DFT code, phono3py 4.13 and FourPhonon 1.3, with our own scripts for the force constants", "known_error": "In our test of r²SCAN near 300 K on 7 crystals with such strongly damped phonons, it was typically a factor of 1.4 from the measured value, and mostly too low. None of those was a metal or a magnet, or held hydrogen."}, "notes": ["The crystal is taken as perfectly ordered, and any mixing of its elements on one kind of site, as in a solid solution, would usually lower the conductivity, and greatly if their masses differ widely.", "The conductivity is a mean over directions, for the perfect lattice as it is at 0 K, whether or not that survives to this temperature.", "The force constants were fitted to the forces in 98 randomly displaced supercells, with Born charges found by perturbation theory with r²SCAN.", "The strongest bonds set the cubic forces' share, which says little of a loosely held atom.", "The carriers' medians are weighted by the heat that each mode carries, and that of the free path needn't be the product of the other two. These medians follow whichever modes still carry the heat, so more scattering can raise them.", "The carriers' speed along a direction is only its part that way, and the figures that name no direction are of the mean.", "Branches are counted from the lowest at each wavevector.", "The phonons' mesh has 1,690 wavevectors, and a listed mode's share of the heat is that of all its equivalent wavevectors together. The modes nearest Γ also stand for the longer waves that the mesh misses, so their shares, and those of the lowest frequencies, depend on the mesh.", "Tunnelling between branches is in the conductivity, and is left out of the shares of the heat and of the medians.", "Hydrogen's zero-point motion is large, and its effect on the force constants is left out. In our test, r²SCAN gave LiH 1.5 times its measured conductivity, and NaH 3 times a pressed pellet's.", "Wavevectors q are in the reciprocal axes of the conventional cell.", "The remaining notes are on the crystal's structure and ground state.", "The gap in r²SCAN is typically 20 to 30% too narrow, by our tests."], "caution": "Some of these results are doubtful; see the notes after them.", "values": {"conductivity_W_per_m_K": 3.6, "conductivity_by_axis_W_per_m_K": {"a": 4.5, "b": 4.5, "c": 1.9}, "isotopically_pure_conductivity_W_per_m_K": 3.7, "conductivity_in_100_nm_grains_W_per_m_K": 2.5, "conductivity_by_axis_within_one_100_nm_grain_W_per_m_K": {"a": 3.1, "b": 3.1, "c": 1.1}, "frequency_below_which_heat_is_carried_in_100_nm_grains_cm-1": {"50%": 47, "90%": 170}, "percent_of_heat_by_the_lowest_three_branches_in_100_nm_grains": 53, "lattice_thermal_diffusivity_mm2_per_s": 3.0, "isochoric_heat_capacity_MJ_per_m3_K": 1.22, "heat_carriers": {"median_free_path_nm": 40, "median_speed_km_per_s": 1.8, "median_lifetime_ps": 24, "percent_of_heat_capacity_that_carries_half_the_heat": 2.3}, "heat_carriers_along_the_best_direction": {"median_speed_km_per_s": 1.6, "median_lifetime_ps": 20, "percent_of_heat_capacity_that_carries_half_the_heat": 1.7}, "heat_carriers_along_the_worst_direction": {"median_speed_km_per_s": 1.1, "median_lifetime_ps": 40, "percent_of_heat_capacity_that_carries_half_the_heat": 0.35}, "frequency_below_which_heat_is_carried_cm-1": {"50%": 36, "90%": 160}, "percent_of_heat_by_frequency_cm-1": {"0 to 20": 16, "20 to 40": 41, "40 to 60": 13, "60 to 80": 1, "80 to 100": 0, "100 to 120": 0, "120 to 140": 6, "140 to 160": 11, "160 to 180": 7, "over 180": 5}, "percent_of_heat_by_branch": {"1": 28, "2": 18, "3": 20, "4": 2, "5": 3, "6": 1, "7 to 21": 28}, "modes_that_carry_the_most_heat": [{"branch": 3, "at": "q = (1/13, 0, 1/5)", "equivalent_wavevectors": 8, "frequency_cm-1": 21, "speed_km_per_s": 2.9, "lifetime_ps": 95, "percent_of_heat": 4.5}, {"branch": 3, "at": "q = (1/13, 0, 0)", "equivalent_wavevectors": 4, "frequency_cm-1": 19, "speed_km_per_s": 3.1, "lifetime_ps": 83, "percent_of_heat": 3.0}, {"branch": 3, "at": "q = (1/13, 1/13, 1/5)", "equivalent_wavevectors": 8, "frequency_cm-1": 28, "speed_km_per_s": 2.9, "lifetime_ps": 44, "percent_of_heat": 1.9}, {"branch": 1, "at": "q = (1/13, 0, 0)", "equivalent_wavevectors": 4, "frequency_cm-1": 9, "speed_km_per_s": 1.6, "lifetime_ps": 170, "percent_of_heat": 1.5}, {"branch": 1, "at": "q = (2/13, 1/13, 0)", "equivalent_wavevectors": 8, "frequency_cm-1": 20, "speed_km_per_s": 1.7, "lifetime_ps": 100, "percent_of_heat": 1.2}, {"branch": 3, "at": "q = (1/13, 0, 2/5)", "equivalent_wavevectors": 8, "frequency_cm-1": 29, "speed_km_per_s": 2.5, "lifetime_ps": 44, "percent_of_heat": 1.2}, {"branch": 1, "at": "q = (0, 0, 1/5)", "equivalent_wavevectors": 2, "frequency_cm-1": 6, "speed_km_per_s": 1.5, "lifetime_ps": 460, "percent_of_heat": 1.2}, {"branch": 2, "at": "q = (0, 0, 1/5)", "equivalent_wavevectors": 2, "frequency_cm-1": 6, "speed_km_per_s": 1.5, "lifetime_ps": 460, "percent_of_heat": 1.2}], "heat_capacity_weighted_anharmonic_linewidth_percent_of_frequency": 6.7, "cubic_forces_at_classical_thermal_displacements_percent_of_harmonic": 24, "four_phonon_percent_of_heat_carrying_phonons_scattering": 12, "tunnelling_percent_of_conductivity": 5}, "structure": {"cell": {"a": 4.59, "c": 15.526}, "sites": [["Cs", "4e", 0, 0, 0.352], ["Ca", "2a", 0, 0, 0], ["H", "4c", 0, 0.5, 0], ["H", "4e", 0, 0, 0.1481]], "relaxed_in": "r²SCAN", "starting_structure": "a calculated one from the Materials Project"}, "ground_state": {"method": "r²SCAN", "program": "dft", "energy_above_hull_meV_per_atom": 0, "magnetic_order": "none"}, "notes_on_the_results": {"notes": ["The conductivity would be 16% higher without four-phonon scattering, and 5% lower in the relaxation-time approximation.", "Our own correction for the longest sound waves, which phono3py's mesh samples poorly, gives 7% of the conductivity.", "The grains' walls are taken to scatter every phonon. The conductivity in grains includes 0.17 W/(m K) of tunnelling, which was calculated again with the walls' scattering added to the modes' widths. The values by axis within one grain include tunnelling.", "Tunnelling isn't calculated again for the mean values without four-phonon scattering and with one isotope of each element, but is held at 0.17 W/(m K).", "By the fitted force constants, the lowest optical mode at Γ is 49 cm⁻¹, moving the atoms mostly perpendicular to c, with 100% of its kinetic energy on Cs; and the lowest mode of the waves that double the cell, at the zone-boundary point q = (0, 0, 1), is 22 cm⁻¹, moving the atoms mostly perpendicular to c, with 86% of its kinetic energy on Cs and 13% on Ca. Under 40 cm⁻¹ the fit can be off by tens of cm⁻¹, and can hide a weak instability. A mode can be low because its atoms are heavy, so these shares needn't show which atom is held most loosely.", "At 300 K its phonons are strongly damped. Heat then also shifts their frequencies, which is left out, and can change the value by a third or more.", "A separate calculation of its harmonic spectrum, by frozen waves, found no imaginary mode at its own wavevectors."]}, "run_times": {"this_property": ["Drawing of randomly displaced supercells: 1 s on 4 vCPUs (AMD EPYC).", "r²SCAN single point, 94 runs: from 8 s (21 atoms, 12 k-points) to 20 s (35 atoms, 8 k-points) on 4 vCPUs, summing to 19 min.", "r²SCAN single point, 8 runs: from 7 s (21 atoms, 36 k-points) to 14 s (35 atoms, 3×3×3 k-mesh) on 16 vCPUs (AMD EPYC), summing to 72 s.", "r²SCAN DFPT permittivity and Born charges with their ground state (7 atoms, 75 k-points, further k-points of its own for the field's response): 12 s on 4 vCPUs (AMD EPYC).", "phono3py and FourPhonon, phonon Boltzmann transport with three-phonon scattering and randomly sampled four-phonon processes, after a fit of force constants to given forces (7 atoms, 1,690 three-phonon q-points): 4.7 min on 16 vCPUs (Intel Xeon).", "Together these used 2.9 vCPU-hours."]}}